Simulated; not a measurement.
{"formula": "Cs3BiO3", "space_group": "P2_13", "property": "piezoelectric response", "method": {"name": "r²SCAN+rVV10, from the Berry phases and stresses of strained cells, the Born charges and the vibrations at Γ, at 0 K, with the response to a field in r²SCAN", "program": "dft", "known_error": "In our tests of r²SCAN on three crystals like wurtzite, d₃₃ was 2 to 20% from the measured one, and a soft crystal's coefficients, or those whose electrons' and atoms' parts largely cancel, can be much further off."}, "notes": ["The coefficients are the independent ones of one domain, in Voigt's notation, with x along a and y in the plane of a and b. e is for a held strain, and d for a free crystal. Both change sign in the inverted crystal.", "The values leave out spin–orbit coupling.", "The remaining notes are on the crystal's structure and ground state.", "Without spin–orbit coupling, a wide gap in r²SCAN+rVV10 of an oxide of Bi is typically within about 10% of the measured edge of absorption."], "caution": "The crystal's structure or ground state is in some doubt; see the notes after the results.", "structure": {"cell": {"a": 9.126}, "sites": [["Cs", "4a", 0.0289, 0.0289, 0.0289], ["Cs", "4a", 0.532, 0.532, 0.532], ["Cs", "4a", 0.7716, 0.7716, 0.7716], ["Bi", "4a", 0.2607, 0.2607, 0.2607], ["O", "12b", 0.0385, 0.255, 0.2979]], "relaxed_in": "r²SCAN+rVV10", "starting_structure": "a calculated one from the Materials Project"}, "values": {"largest_longitudinal_e_C_per_m2": 0.1, "largest_longitudinal_d_pC_per_N": 4.6, "largest_shear_d_pC_per_N": 8.0, "size_of_hydrostatic_d_pC_per_N": 0.0, "largest_longitudinal_g_mV_m_per_N": 61.9, "largest_thickness_coupling_k2_percent": 0.4, "largest_shear_thickness_coupling_k2_percent": 0.9, "largest_clamped_film_e31f_C_per_m2": 0.09, "largest_harvesting_figure_GPa": 0.11, "e_C_per_m2": {"e14": 0.08}, "d_pC_per_N": {"d14": 8.0}, "elastic_constants_GPa": {"C11": 28.1, "C12": 17.7, "C44": 10.7}}, "ground_state": {"method": "r²SCAN+rVV10", "program": "dft", "energy_above_hull_meV_per_atom": 0, "magnetic_order": "none"}, "notes_on_the_results": {"notes": ["The longitudinal e is largest in size along [111], at +0.10 C/m². Of that, −0.01 comes from the electrons with the atoms held, and +0.11 from the atoms' shifts, to which the vibration at 135 cm⁻¹ (89% O, by kinetic energy) gives +0.08.", "A plate's most nearly longitudinal thickness vibration has a coupling k² of up to 0.4%, with the plate's normal along [111]. Along it, the static permittivity with the cell held is 8.3, and the stiffness against stretching is 35 GPa. A shear thickness vibration's k² is up to 0.9%, with the normal along (x, y, z) = (0.71, 0.00, 0.71). Its motion is along (x, y, z) = (0.00, 1.00, 0.00), with an e of 0.08 C/m² in size and a stiffness at zero field of 10.7 GPa. The static permittivity along that normal is 8.3.", "In a film that its substrate holds in the plane, the transverse coefficient e₃₁,f, which is the charge on its faces for a stretch in the plane, is up to 0.09 C/m² in size, with the film's normal along (x, y, z) = (0.56, 0.56, 0.61). With that normal, e₃₁,f is −0.09 C/m² for any stretch in the plane. Of the −0.09, +0.01 comes from the electrons with the atoms held, and −0.10 from the atoms' shifts, to which the vibration at 135 cm⁻¹ (89% O, by kinetic energy) gives −0.07. The harvesting figure e₃₁,f²/ε is up to 0.11 GPa, with the normal along (x, y, z) = (0.56, 0.56, 0.61), where the film's relative permittivity is 8.3.", "In size, the largest longitudinal d is 4.6 pC/N, along [111]. The largest voltage coefficient g of a plate with electrodes on its faces, which is d over the free crystal's permittivity, both along its normal, is 61.9 mV m/N, along [111]. The largest shear coefficient of any cut is 8.0 pC/N in size, with the field along [001], and the shear in the plane normal to the field. The crystal isn't polar, so an equal pressure on all sides gives no polarisation.", "The remaining notes are on the crystal's structure and ground state.", "Learned potentials relaxed some other structures of this formula and put them higher, and DFT didn't calculate them, so one may still be lower."]}, "run_times": {"this_property": ["r²SCAN+rVV10 finite-difference Γ-point phonons with their ground state (28 atoms, 3×3×3 k-mesh): 2.9 min on 16 vCPUs (AMD EPYC).", "r²SCAN DFPT permittivity and Born charges with their ground state (28 atoms, 3×3×3 k-mesh, further k-points of its own for the field's response): 28 s on 16 vCPUs (AMD EPYC).", "r²SCAN+rVV10 single point with Berry-phase polarisation (28 atoms, 3×3×3 k-mesh): 22 s on 4 vCPUs (AMD EPYC).", "r²SCAN+rVV10 single point with Berry-phase polarisation, 2 runs (28 atoms, 3×3×3 k-mesh): 14 to 19 s each on 16 vCPUs (AMD EPYC).", "Together these used 64 vCPU-minutes."]}}